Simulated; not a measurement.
{"formula": "PtCu4Ga", "space_group": "P-3m1", "property": "plasma frequency and Fermi velocity", "method": {"name": "r²SCAN", "program": "The DFT code and BoltzTraP2 26.3.1", "known_error": "In our tests on 28 metals, its plasma frequencies missed the measured ones by 13% in the median and were mostly too high, most of all in the magnets Fe and FeSn, at 1.7 and 2.6 times the measured."}, "notes": ["BoltzTraP2 interpolated the bands from 724 irreducible k-points. The sums over the Fermi surface are at 300 K, without spin–orbit coupling. The plasma frequency is Drude's, unscreened. All electrons are taken to have one mean free path λ, which isn't calculated. Correlations that make electrons heavier are left out."], "structure": {"cell": {"a": 4.163, "c": 5.057}, "sites": [["Pt", "1a", 0, 0, 0], ["Cu", "2d", "1/3", "2/3", 0.1996], ["Cu", "2d", "1/3", "2/3", 0.6969], ["Ga", "1b", 0, 0, 0.5]], "relaxed_in": "r²SCAN", "starting_structure": "a calculated one from the Alexandria database"}, "values": {"plasma_frequency_eV": 7.21, "rms_fermi_velocity_1e5_m_per_s": 8.95, "resistivity_times_mean_free_path_1e-16_ohm_m2": 8.59, "lowest_plasma_frequency_eV": 7.03, "highest_plasma_frequency_eV": 7.54, "resistivity_times_mean_free_path_along_best_axis_1e-16_ohm_m2": 8.26, "resistivity_times_mean_free_path_along_worst_axis_1e-16_ohm_m2": 8.76}, "ground_state": {"method": "r²SCAN", "program": "dft", "energy_above_hull_meV_per_atom": 68, "magnetic_order": "none"}, "notes_on_the_results": {"notes": ["The plasma frequency is 7.03 eV in the ab plane and 7.54 along c, with a root mean square of 7.21. On their own k-mesh, these sums have 0.31 states per eV and atom at the Fermi level.", "The resistivity times λ is 8.76 × 10⁻¹⁶ Ω m² in the ab plane and 8.26 along c, with a harmonic mean of 8.59."]}, "run_times": {"this_property": ["r²SCAN single point with band energies, 4 runs (6 atoms, 800 k-points): from 14 s (bands at 101 k-points) to 43 s (bands at 320 k-points) on 4 vCPUs, summing to 1.8 min.", "r²SCAN single point with band energies (6 atoms, 800 k-points, bands at 724 k-points): 11 s on 16 vCPUs (AMD EPYC).", "BoltzTraP2, band interpolation and Boltzmann transport, 3 runs (6 atoms, 4 bands): from 10 s (306 irreducible k-points) to 12 s (724 irreducible k-points) on 4 vCPUs (Intel Xeon), summing to 34 s.", "Together these used 12 vCPU-minutes."]}}